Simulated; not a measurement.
{"formula": "Fr2RbTaPo4", "space_group": "I-42m", "property": "Bader charges", "method": {"name": "r²SCAN+rVV10, with Bader's analysis of the density", "program": "our DFT code", "known_error": "In our tests on over 100 crystals, our DFT code's and VASP's mean charges of an element differed by 0.01 e in the median, and by about 0.3 e at most, in perchlorates, where our DFT code's match a calculation with all the electrons."}, "notes": ["A Bader charge is not an oxidation state: in a salt it's usually smaller, and in an alloy it also counts how the atoms share the space.", "Our own script averages the atoms' charges, and gives any maximum of the density on a bond between two like atoms of a non-metal or metalloid to those atoms.", "The values leave out spin–orbit coupling.", "The remaining notes are on the crystal's structure and ground state.", "One compound that might be among its lowest competing phases, Ta₂₁Po₁₃ (structure by analogy, space group P6mm, with 136 atoms in its primitive cell), went uncalculated, so the energy above the hull may be too low.", "Nearly all the compounds of Fr and Po from which the hull is built are copies of like elements' compounds, so a missing competing phase is likelier than usual.", "Without spin–orbit coupling, the gap in r²SCAN+rVV10 of a compound of Pb, Bi or Po can be far wider than the real one, as it is in PbTe and Bi₂Te₃.", "With spin–orbit coupling a gap in r²SCAN+rVV10 is usually too narrow, so it needn't be nearer the real one than the gap without."], "values": {"mean_charges_e": {"Fr": 0.75, "Rb": 0.79, "Ta": 1.31, "Po": -0.9}, "mean_basin_volumes_Å3": {"Fr": 46.5, "Rb": 32.7, "Ta": 21.1, "Po": 61.0}}, "structure": {"cell": {"a": 9.407, "c": 8.834}, "sites": [["Fr", "4c", 0, 0.5, 0], ["Rb", "2a", 0, 0, 0], ["Ta", "2b", 0, 0, 0.5], ["Po", "8i", 0.1665, 0.1665, 0.3232]], "relaxed_in": "r²SCAN+rVV10", "starting_structure": "a guess, made by putting other elements into another crystal's structure, with its cell estimated from like compounds, by learned potentials and a fit to DFT's volumes"}, "ground_state": {"method": "r²SCAN+rVV10", "program": "our DFT code", "energy_above_hull_meV_per_atom": 27, "magnetic_order": "none"}, "run_times": {"this_property": ["Our DFT code, r²SCAN+rVV10 single point with Bader charges (8 atoms, 5×5×5 k-mesh): 38 s on 4 vCPUs (Intel Xeon)."]}}